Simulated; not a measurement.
{"formula": "Li3Np3RuS8", "space_group": "R-3m", "property": "relaxed structure and formation energy", "method": {"name": "r²SCAN", "program": "dft", "known_error": "On compounds of Pa to Cm in our tests, with or without rVV10, it missed over 50 measured formation enthalpies by 0.07 to 0.08 eV per atom and 147 volumes by 2.2% on average."}, "notes": ["A learned potential took the relaxation's first steps, and DFT finished it. No distortion of lower symmetry was looked for, except any that an order of spins or orbitals brings, so the crystal may be unstable against one.", "The values with spin–orbit coupling rest on a further run, with no atom moved and the spins started along c. All the others leave it out. With Pa to Cm we haven't tested the coupling's effect on the formation energy against measurement, and it can differ much between functionals and between programs.", "The hull is built from a list of measured and predicted phases of these elements, in the same method. Most of those were relaxed by a learned potential and then loosely by DFT, which in a few left the potential's cell as it was.", "In our tests the cohesive energies of 22 transition metals missed by 0.4 eV per atom on average, and a compound carries its elements' errors in proportion.", "In our tests the cohesive energies of Th to Cm missed by up to 1 eV per atom.", "A label such as S1 counts that element's sites, in the structure's order.", "The formation energy is relative to bcc Li, α-Np, hcp Ru and orthorhombic S₈.", "Our list of phases has no other structure of this formula, so none was compared.", "A partly filled 5f shell has several states in r²SCAN, and a calculation can end in one that is up to 0.1 eV per atom above the lowest, with another gap and another ranking of the magnetic orders.", "The moments on neptunium are the spins alone, without the orbital moment, which opposes the spin and is usually as large or larger. The real moments on neptunium, and their order, may be quite different, or they may vanish.", "Neptunium has no stable isotope, so this crystal is radioactive.", "r²SCAN can give a metal moments that are too large, or that the real one lacks, and can choose the wrong order."], "caution": "Some of these results are doubtful; see the notes after them.", "structure": {"cell": {"a": 7.682, "c": 18.556}, "sites": [["Li", "9d", 0.5, 0, 0.5], ["Np", "9e", 0.5, 0, 0], ["Ru", "3a", 0, 0, 0], ["S", "6c", 0, 0, 0.2469], ["S", "18h", 0.1498, 0.8502, 0.0784]], "relaxed_in": "r²SCAN", "before_relaxation": {"source": "a calculated one from the Alexandria database", "left_out_as_compressed": true, "compared_with": "the relaxed cell, which is over 3% larger"}}, "values": {"formation_energy_eV_per_atom": -1.583, "energy_above_hull_meV_per_atom": 102, "cohesive_energy_eV_per_atom": 4.77, "band_gap_eV": 0.0, "states_at_fermi_level_per_eV_per_atom": 0.29, "unenhanced_sommerfeld_coefficient_mJ_per_K2_per_mol_of_atoms": 0.68, "density_g_per_cm3": 5.72, "volume_Å3_per_atom": 21.08, "magnetic_order": "ferrimagnetic", "kind_of_order_is_decided_in_this_method": false, "net_moment_μB_per_formula_unit": 10.0, "formation_energy_with_spin_orbit_eV_per_atom": -1.561, "band_gap_with_spin_orbit_eV": 0.0, "states_at_fermi_level_with_spin_orbit_per_eV_per_atom": 0.33, "dimensions_of_bonding": 3, "is_polar": false, "nearest_neighbours_Å": {"Ru–S": 2.47, "Li–S": 2.67, "Np–S": 2.74}, "neighbours": {"Li": "6 S at 2.67 Å [LiS₆ octahedron, angles 80 to 100°]", "Np": "6 S (2 at 2.74 and 4 at 2.75 Å) [NpS₆ octahedron, angles 80 to 100°]", "Ru": "6 S at 2.47 Å [RuS₆ octahedron]", "S1": "3 Li at 2.67 Å and 3 Np at 2.74 Å", "S2": "1 Ru at 2.47 Å, 2 Li at 2.67 Å and 2 Np at 2.75 Å"}, "shortest_distances_of_other_pairs_Å": {"Li–Np": 3.81, "Li–Ru": 3.81, "Li–Li": 3.84, "Np–Np": 3.84, "Np–Ru": 3.84}, "lowest_mixture_of_other_formulas": [{"formula": "Np2S3", "space_group": "Pnma", "share_of_atoms": 0.5, "formation_energy_eV_per_atom": -2.181, "structure_is_from": "the Materials Project"}, {"formula": "Li2S", "space_group": "Fm-3m", "share_of_atoms": 0.3, "formation_energy_eV_per_atom": -1.511, "structure_is_from": "the Materials Project"}, {"formula": "RuS2", "space_group": "Pa-3", "share_of_atoms": 0.2, "formation_energy_eV_per_atom": -0.703, "structure_is_from": "the Materials Project"}], "energy_above_that_mixture_meV_per_atom": 102}, "notes_on_the_results": {"notes": ["The states at the Fermi level are averaged over about 0.1 eV. Its bands overlap so little that this average may be what gives it most of them, so they and the Sommerfeld coefficient are only rough.", "Through its 6 S, Li shares edges with 4 Li, 4 Np and 2 Ru, and corners with 6 Np. Through its 6 S, Np shares edges with 4 Li, 4 Np and 2 Ru, and corners with 6 Li. Through its 6 S, Ru shares edges with 6 Li and 6 Np.", "The magnetic order is undecided, since the lowest states are too close to rank with confidence.", "It has no gap, as the valence and conduction bands overlap, by at least 0.03 eV. r²SCAN puts the filled 5f levels of neptunium too high and the empty ones too low, which can close a gap, and then makes its magnetic order unreliable.", "With spin–orbit coupling it has no gap, as the valence and conduction bands, of both spins together, overlap by at least 0.04 eV. Without it there is none, as they overlap by at least 0.03 eV. The two overlaps come from different k-points, so a change in them needn't all be the coupling's."]}, "run_times": {"relaxation_and_ground_state": ["The learned potential PET-OMat, first guess at the structure, which DFT may not use (15 atoms): 11 s on 4 vCPUs (Intel Xeon).", "r²SCAN single point, 3 runs (15 atoms, spin-polarised): from 2.3 min to 3.3 min (both of those: 5×5×5 k-mesh, light settings) on 4 vCPUs (Intel Xeon), summing to 8.4 min.", "r²SCAN single point, 12 runs (spin-polarised): from 62 s (15 atoms, 196 k-points, light settings) to 15 min (30 atoms, 108 k-points, light settings) on 16 vCPUs (Intel Xeon), summing to 45 min.", "r²SCAN relaxation, 2 runs (15 atoms, 5×5×5 k-mesh, spin-polarised): 3.0 min (7 steps) and 13 min (5 steps) on 16 vCPUs (Intel Xeon).", "r²SCAN single point with band energies, 4 runs (15 atoms, 400 k-points, spin-polarised): from 98 s (bands at 22 k-points) to 8.2 min (bands at 101 k-points) on 16 vCPUs (Intel Xeon), summing to 18 min.", "r²SCAN single point with density of states (15 atoms, 4×4×4 k-mesh, 8×8×8 k-mesh for the density of states, spin-polarised): 36 s on 16 vCPUs (Intel Xeon).", "r²SCAN+SOC single point with density of states (15 atoms, 4×4×4 k-mesh, 8×8×8 k-mesh for the density of states): 6.1 min on 16 vCPUs (Intel Xeon).", "r²SCAN+SOC single point with band energies (15 atoms, 4×4×4 k-mesh, bands at 16 k-points): 6.3 min on 16 vCPUs (Intel Xeon).", "Together these used 25 vCPU-hours."]}}